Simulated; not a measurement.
{"formula": "MgCrSi2O6", "space_group": "Pbca", "property": "effective masses", "method": {"name": "r²SCAN+U without spin–orbit coupling or phonons, as the bare bands' conductivity masses, averaged over each edge's carriers at 300 K", "program": "The DFT code and BoltzTraP2 26.3.1"}, "notes": ["A carrier's mass is the harmonic mean over directions.", "The distance to the next band is the least at one k-point, among the states within 0.1 eV of the edge.", "The moments are held in their order, which a real crystal may have lost at 300 K. Another order, even of nearly the same energy, can halve or double a heavy mass.", "Values are capped at 50 mₑ. A heavier mass is only rough, and the interpolation's noise can make it far too light.", "These masses can depend strongly on the U, and with the same U two codes differed by a quarter in one of our tests. Real carriers in such a crystal may hop as small polarons, which are left out.", "Coordinates of k are in the reciprocal axes of the conventional cell.", "The remaining notes are on the crystal's structure and ground state.", "In our tests on oxides, the gap in r²SCAN with a U missed measured ones by 0.5 eV on average, and was about as often too wide as too narrow.", "r²SCAN+U can choose the wrong magnetic order, or give one to a crystal that really has none."], "caution": "Some of these results are doubtful; see the notes after them.", "values": {"electron_mass_mₑ": 19, "electron_masses_by_direction_mₑ": {"along c": 14, "along a": 20, "along b": 30}, "electron_density_of_states_mass_mₑ": 15, "effective_density_of_conduction_states_at_300_K_per_cm3": 1.4e+21, "conduction_bottom_at": "near k = (0.38, 0.08, 0.04)", "distance_to_the_next_conduction_band_of_its_spin_eV": 0.0, "hole_mass_mₑ": "over 50", "hole_masses_by_direction_mₑ": {"along a": "over 50", "along c": "over 50", "along b": "over 50"}, "hole_density_of_states_mass_mₑ": 30, "effective_density_of_valence_states_at_300_K_per_cm3": 4.1e+21, "valence_top_at": "near k = (0.38, 0.08, 0.04)", "distance_to_the_next_valence_band_of_its_spin_eV": 0.0}, "structure": {"cell": {"a": 5.284, "b": 18.357, "c": 8.949}, "sites": [["Mg", "8c", 0.1086, 0.1256, 0.1538], ["Cr", "8c", 0.1181, 0.1241, 0.5177], ["Si", "8c", 0.0766, 0.7263, 0.6638], ["Si", "8c", 0.2291, 0.0228, 0.8391], ["O", "8c", 0.0712, 0.6866, 0.172], ["O", "8c", 0.0691, 0.6882, 0.5028], ["O", "8c", 0.0513, 0.549, 0.7197], ["O", "8c", 0.1469, 0.1937, 0.7252], ["O", "8c", 0.2073, 0.5647, 0.9922], ["O", "8c", 0.2259, 0.5658, 0.3412]], "relaxed_in": "r²SCAN+U (U = 1 eV on Cr)", "starting_structure": "a calculated one from the Materials Project"}, "ground_state": {"method": "r²SCAN+U", "program": "dft", "energy_above_hull_meV_per_atom": 38, "magnetic_order": "antiferromagnetic"}, "notes_on_the_results": {"notes": ["Holes, whose edge lies at a point near k = (0.38, 0.08, 0.04): 71 mₑ along a, 260 along c and 260 along b, with a harmonic mean of 140. Their density-of-states mass, with all bands and valleys, is 30.1 mₑ. At the edge's own wavevector, the next band of its spin lies 0.01 eV lower. Among the states within 0.1 eV of the edge, that vertical distance falls to zero.", "HSE06 puts the conduction bottom at Γ, so the electrons' masses may differ from these.", "HSE06 puts the valence top at Γ, so the holes' masses may differ from these.", "The gap of these bands, 2.29 eV, is well under HSE06's, 3.84, but HSE06 can overstate the gaps of such compounds, so either may be the nearer.", "The interpolation failed our checks on a uniform k-mesh of 64 points, so these masses are from one of 180, with any finer points near the band edges.", "The remaining notes are on the crystal's structure and ground state.", "The lowest calculated mixture of competing phases rests on the fitted energy of Cr, with which that metal's compounds are usually off by 0.1 eV for each of its atoms, and seldom by over 0.3. Alloys and other metal-rich compounds of Cr are left out in r²SCAN+U, and one of them might lower the mixture."], "on_the_method": {"known_error": "We have no test on magnets or on bands as narrow as its electrons' and holes', whose masses depend strongly on the functional and the U, and whose real carriers often hop as small polarons."}}, "run_times": {"this_property": ["r²SCAN+U single point with band energies, 12 runs (80 atoms, 48 k-points, spin-polarised): from 57 s (bands at 2 k-points) to 30 min (bands at 320 k-points) on 16 vCPUs, summing to 2.1 h.", "BoltzTraP2, band interpolation and Boltzmann transport, 2 runs (80 atoms, 16 bands): 5 s (261 irreducible k-points) and 6 s (84 irreducible k-points) on 4 vCPUs (AMD EPYC).", "Together these used 33 vCPU-hours."]}}